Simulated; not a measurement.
{"film": "amorphous InGaZnO₄", "defect": "one added H", "method": "Plane-wave PAW DFT in VASP 6.6.1, with the potentials In_d, Ga_d_GW, Zn, O and H, at 450 eV, in a periodic amorphous cell of about 72 metal atoms, made self-consistent at the one k-point (¼, ¼, ¼). Each run begins with a rough one in PBEsol, which in a charged cell gives a BRMIX warning, as it starts from neutral atoms. Every run is a single point at a structure that r²SCAN relaxed in our DFT code, in a cell that a learned potential had quenched. A defect's structure is a minimum from a search about one site. It needn't be the lowest there, nor its charge the stable one. The cell has one defect for about 100 O, and a uniform background cancels any charge. Its O are matched to the perfect film's by the least movement, which also names any vacant site, and a distance from the defect is from the nearest of that site and its H. r²SCAN and LAK are meta-GGAs, and HSE06 is a screened hybrid. A quadrupole coupling, as NMR sees it, is C_Q = eQV_zz/h, where V_zz is the largest principal value in size of the electric field gradient at the nucleus, with the atoms at rest and no spin. η is that tensor's asymmetry, from 0 to 1, and near 1 the sign of C_Q means little. Q is 2.85783 for ²H, −25.58 for ¹⁷O, 772 for ¹¹⁵In, 107 for ⁷¹Ga and 122 for ⁶⁷Zn, in mb (Pyykkö, Mol. Phys. 116, 1328, 2018), the last good to 8%. The cores are frozen, so their polarisation is left out. The atoms described are any H, any hydroxyl's O, the nearest metal to any H on metal and, where electrons are trapped, the nearby metal or pair of metals whose spheres gain most s electrons in r²SCAN. Beside an H, those must also match the metals that hold the electrons in our DFT code. If that leaves no O or no metal, the most changed one is added, which is that within 4 Å whose 1s level the defect moves most, up or down. In, Ga and Zn count as bonded to O within 2.65, 2.35 and 2.5 Å, and to H within 2.45, 2.2 and 2.25, and H to O within 1.3.", "film's_making": "The film is modelled by 8 cubic, periodic and stoichiometric cells of 168 atoms, with no surface and no hydrogen of their own. A learned potential cooled each from a melt, at 10 K/ps from 1,900 to 700 K, at no pressure. r²SCAN relaxed the cells to zero pressure, though a cube keeps a shear stress of about 1 GPa, and aged them: it put a vacancy (neutral, and +2) or a proton at each O, or a hydride beside each metal atom, relaxed, undid that and relaxed again, and kept any form that was over 0.04 eV lower with no O–O or metal–metal bond. A wider search can still find lower ones. A sputtered or ALD film isn't made so, and its structure may differ.", "known_errors": "Against PySCF's r²SCAN with all electrons in 11 small molecules, the gradients at In, Ga and Zn were on average 10 to 12% too small with the usual potentials, and 2 to 4% with semicore ones, which free the next s and p shells. With either they were about 4% too small at O, and 3% too large at H. In four cells of amorphous InGaZnO₄, semicore potentials raised In's by 10%, Ga's by 9% and Zn's by 4%. No value here is corrected for that. In five defects' cells with the usual potentials, a cutoff of 600 eV or four k-points moved an element's in r²SCAN by under 1% on average. No larger cell was tried, and no second code has repeated a film.", "lab_check": "Against seven measured couplings of Zn, Ga and O in crystalline oxides and hydroxides, r²SCAN's median miss was 20%, which misses our bar of 15%, LAK's 20% and HSE06's 18%. r²SCAN's were 20 to 26% too small at three Ga, 43% at the one Zn, and up to 17% too large at three O. With semicore potentials, which we tried afterwards, its median miss was 18%. We found none at In or H, or in a film.", "series": "Quadrupole couplings: added H atoms in amorphous InGaZnO₄", "cell": {"name": "cell 8, site 101", "atoms_with_no_defect": "In24 Ga24 Zn24 O96", "side_Å": 12.92, "film's_density_g/cm³": 5.84}, "charge": "−1", "hydrogen_is": "a hydroxyl", "atoms_within_4_Å_of_the_defect_or_described_below,_by_their_numbers_in_this_cell,_xyz_in_Å": "H 168: 0.00 0.00 0.00; O 96: -0.08 -0.78 0.57; O 150: 0.45 -0.84 -2.05; Zn 69: -2.21 -0.87 0.62; Ga 46: 2.12 -0.10 -1.59; Zn 67: 0.88 -0.89 2.34; In 21: 0.16 -2.58 -0.96; O 101: -2.63 0.55 -0.65; O 117: 2.35 1.44 -0.56; Zn 48: 1.43 2.24 0.96; O 116: -0.54 2.62 0.95; O 131: 1.34 1.02 2.55; Zn 62: -0.78 1.59 2.57; Zn 59: -1.94 2.41 -0.49; O 133: -2.18 0.23 2.41; O 115: -1.89 -2.73 -0.22; O 86: 3.20 -1.36 -0.78; O 155: 0.76 -3.58 0.81; O 143: -1.32 2.62 -2.35; Ga 40: -3.29 -0.14 -2.20; Zn 65: 0.18 -3.06 3.03", "about_this_form": ["The perfect film here is a lower form of the cell, to which the search for this defect led.", "Its H is bonded as at charge +1, and metals nearby trap the two further electrons. Except in Ga-rich films with no In, such forms nearly always lie over their site's form at +1 in HSE06, even with the Fermi level at the conduction edge.", "The film doesn't go back once this defect is undone, so its changes include a lasting rearrangement."], "nuclei": [{"nucleus": "²H of atom 168", "is": "a hydroxyl's H", "neighbours_(and_how_many_O_each_metal_has)": "nearest O at 0.966 and 2.26 Å; its O has Zn at 2.02 Å (3 O), Zn at 2.14 Å (5 O), In at 2.37 Å (6 O)", "C_Q_MHz": {"r²SCAN": 0.304, "LAK": 0.304, "HSE06": 0.306}, "η": {"r²SCAN": 0.02, "LAK": 0.02, "HSE06": 0.02}}, {"nucleus": "¹⁷O of atom 96", "is": "a hydroxyl's O", "neighbours_(and_how_many_O_each_metal_has)": "Zn at 2.02 Å (3 O), Zn at 2.14 Å (5 O), In at 2.37 Å (6 O); H at 0.966 Å", "from_the_defect_Å": 0.97, "in_the_perfect_film": "Zn at 1.92 Å (4 O), Zn at 1.93 Å (4 O), Zn at 1.94 Å (5 O), Zn at 2.23 Å (5 O)", "moved_from_there_Å": 1.97, "in_the_perfect_film_in_r²SCAN": {"C_Q_MHz": 3.03, "η": 0.36}, "C_Q_MHz": {"r²SCAN": -6.9, "LAK": -7.19, "HSE06": -6.92}, "η": {"r²SCAN": 0.27, "LAK": 0.26, "HSE06": 0.26}}, {"nucleus": "⁶⁷Zn of atom 67", "is": "a metal with a share of the trapped electrons", "neighbours": "O at 1.97, 2.02 and 2.07 Å; nearest metal Zn at 2.38 Å", "from_the_defect_Å": 2.65, "in_the_perfect_film": "O at 1.93, 1.98, 2.03 and 2.03 Å; nearest metal Zn at 2.82 Å", "moved_from_there_Å": 0.8, "s_electrons_gained_in_r²SCAN": 0.09, "in_the_perfect_film_in_r²SCAN": {"C_Q_MHz": 14.1, "η": 0.38}, "C_Q_MHz": {"r²SCAN": 16.4, "LAK": 16.8, "HSE06": 17.0}, "η": {"r²SCAN": 0.9, "LAK": 0.98, "HSE06": 0.99}}, {"nucleus": "⁶⁷Zn of atom 65", "is": "a metal with a share of the trapped electrons", "neighbours": "O at 2.01, 2.02, 2.20 and 2.35 Å; nearest metal Zn at 2.38 Å", "from_the_defect_Å": 4.31, "in_the_perfect_film": "O at 1.94, 1.99, 2.03, 2.18 and 2.23 Å; nearest metal Zn at 2.82 Å", "moved_from_there_Å": 0.29, "s_electrons_gained_in_r²SCAN": 0.07, "in_the_perfect_film_in_r²SCAN": {"C_Q_MHz": -19.8, "η": 0.55}, "C_Q_MHz": {"r²SCAN": 16.1, "LAK": 16.9, "HSE06": 17.3}, "η": {"r²SCAN": 0.31, "LAK": 0.25, "HSE06": 0.23}}], "other_atoms_within_4_Å": {"columns": "the atom (and its neighbours), its distance from the defect in Å, C_Q in MHz in the perfect film in r²SCAN, the same here in r²SCAN, LAK and HSE06, and η here in r²SCAN", "rows": ["O 150 (InGa2, was InGaZn) 2.26 4.47 3.73 3.46 3.80 0.60", "Zn 69 (5 O) 2.46 16.8 -8.6 -8.8 -8.8 0.66", "Ga 46 (4 O) 2.65 -8.9 -14.4 -14.4 -15.1 0.42", "In 21 (6 O) 2.75 129 -278 -275 -293 0.43", "O 101 (GaZn2) 2.76 6.00 5.91 5.54 6.09 0.64", "O 117 (Ga2Zn) 2.81 4.54 5.51 5.18 5.69 0.59", "Zn 48 (4 O) 2.82 20.4 17.2 17.5 17.5 0.24", "O 116 (InZn3) 2.84 1.43 1.18 1.07 1.28 0.51", "O 131 (Zn5) 3.06 1.51 1.74 1.71 1.74 0.47", "Zn 62 (4 O) 3.12 26.5 28.7 29.3 29.0 0.04", "Zn 59 (4 O) 3.14 25.9 19.4 19.8 19.8 0.45", "O 133 (GaZn3) 3.25 2.82 3.42 3.28 3.54 0.37", "O 115 (In3Zn) 3.33 -2.59 2.57 2.45 2.72 0.68", "O 86 (Ga2Zn) 3.57 5.18 4.74 4.40 4.93 0.51", "O 155 (In3Zn) 3.75 -4.08 -3.92 -3.73 -4.08 0.93", "O 143 (InGaZn) 3.76 5.54 5.70 5.23 5.94 0.07", "Ga 40 (4 O) 3.96 -15.0 16.9 17.1 17.6 0.83"]}, "run_times": ["r²SCAN ground state, with core levels and field gradients, in VASP, 2 runs (168 to 169 atoms): 598 to 638 s each on 16 vCPUs (AMD EPYC).", "LAK ground state, with core levels and field gradients, in VASP (169 atoms): 692 s on 16 vCPUs (Intel Xeon).", "HSE06 ground state, with core levels and field gradients, in VASP (169 atoms): 3,539 s on 16 vCPUs (Intel Xeon)."]}